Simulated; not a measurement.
{"formula": "ZrVP", "space_group": "Pnma", "property": "relaxed structure and formation energy", "method": {"name": "r²SCAN", "program": "dft", "known_error": "On compounds other than oxides and halides in our tests, it missed measured formation enthalpies by 0.06 eV per atom and volumes by 1.6% on average. Its competing phases and elements may have used any of our builds. Put on one zero, their energies agreed within 0.13 meV per atom in nine of ten, but about one magnetic run in fifty ended in another state."}, "notes": ["A learned potential took the relaxation's first steps, and DFT finished it. No distortion of lower symmetry was looked for, except any that an order of spins or orbitals brings, so the crystal may be unstable against one.", "The hull is built from a list of measured and predicted phases of these elements, in the same method. Most of those were relaxed by a learned potential and then loosely by DFT, which in a few left the potential's cell as it was.", "In our tests the cohesive energies of 22 transition metals missed by 0.4 eV per atom on average, and a compound carries its elements' errors in proportion.", "The states at the Fermi level are averaged over about 0.1 eV.", "The formation energy is relative to ω-Zr (lower in r²SCAN than its usual form), bcc V and black P (measured enthalpies usually start from red P or else from white P, which lies higher).", "Our list of phases has no other structure of this formula, so none was compared.", "This is the lowest state found from 14 collinear starts."], "values": {"formation_energy_eV_per_atom": -1.218, "energy_above_hull_meV_per_atom": 0, "cohesive_energy_eV_per_atom": 5.8, "band_gap_eV": 0.0, "states_at_fermi_level_per_eV_per_atom": 0.44, "unenhanced_sommerfeld_coefficient_mJ_per_K2_per_mol_of_atoms": 1.04, "density_g_per_cm3": 6.27, "volume_Å3_per_atom": 15.28, "magnetic_order": "none", "dimensions_of_bonding": 3, "is_polar": false, "nearest_neighbours_Å": {"V–P": 2.44, "Zr–P": 2.67}, "neighbours": {"Zr": "5 P (4 at 2.67 and 1 at 2.82 Å), 6 V at 2.94 to 3.26 Å and 6 Zr (2 at 3.24, 2 at 3.51 and 2 at 3.54 Å)", "V": "4 P (2 at 2.44, 1 at 2.51 and 1 at 2.57 Å), 2 V at 2.60 Å and 6 Zr at 2.94 to 3.26 Å [VP₄ tetrahedron, angles 92 to 119°]", "P": "4 V (2 at 2.44, 1 at 2.51 and 1 at 2.57 Å) and 5 Zr (4 at 2.67 and 1 at 2.82 Å)"}, "lowest_mixture_of_other_formulas": [{"formula": "Zr3P2", "space_group": "Pnma", "share_of_atoms": 0.556, "formation_energy_eV_per_atom": -1.387, "structure_is_by_analogy": true}, {"formula": "V3P", "space_group": "P4_2/n", "share_of_atoms": 0.444, "formation_energy_eV_per_atom": -0.735, "structure_is_from": "the Materials Project"}], "energy_above_that_mixture_meV_per_atom": -120}, "measured": ["Measured at an unlisted temperature: a = 6.602 Å, b = 3.538 Å and c = 7.908 Å (Izvestiya Akademii Nauk SSSR, Neorganicheskie Materialy 28, 373, 1992; COD 1534680). The relaxed volume is 0.7% smaller. Only the cell is compared, since that entry's coordinates are uncertain.", "Measured: volume 15.39 Å³/atom (diffraction)."], "structure": {"cell": {"a": 6.612, "b": 3.51, "c": 7.9}, "sites": [["Zr", "4c", 0.0407, 0.25, 0.1691], ["V", "4c", 0.1283, 0.25, 0.5571], ["P", "4c", 0.2612, 0.25, 0.8634]], "relaxed_in": "r²SCAN", "before_relaxation": {"source": "a calculated one from the Materials Project", "space_group": "Pnma", "cell": {"a": 6.609, "b": 3.517, "c": 7.897}, "sites": [["Zr", "4c", 0.0405, 0.25, 0.1694], ["V", "4c", 0.1282, 0.25, 0.5571], ["P", "4c", 0.261, 0.25, 0.8634]]}}, "notes_on_the_results": {"notes": ["Through its 5 P, Zr shares edges with 6 Zr and 6 V, and corners with 8 Zr (Zr–P–Zr 138°) and 8 V. Through its 4 P, V shares edges with 6 Zr and 2 V, and corners with 8 Zr and 8 V (V–P–V 92 to 134°).", "The relaxed crystal is itself among the listed phases, one from the Materials Project, and the Materials Project or the COD lists a sample in its space group."]}, "run_times": {"relaxation_and_ground_state": ["The learned potential PET-OMat, first guess at the structure, which DFT may not use (12 atoms): 8 s on 4 vCPUs (AMD EPYC).", "r²SCAN single point, 11 runs (12 atoms): from 6 s (180 k-points, light settings) to 47 s (168 k-points, spin-polarised, light settings) on 4 vCPUs, summing to 3.6 min.", "r²SCAN single point, 11 runs (spin-polarised): from 9 s (12 atoms, 168 k-points, light settings) to 58 s (12 atoms, 480 k-points) on 16 vCPUs, summing to 4.2 min.", "r²SCAN relaxation (12 atoms, 216 k-points, 5 steps): 14 s on 16 vCPUs (AMD EPYC).", "r²SCAN single point with band energies (12 atoms, 270 k-points, bands at 226 k-points): 10 s on 16 vCPUs (AMD EPYC).", "Together these used 89 vCPU-minutes."]}}